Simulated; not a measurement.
{"formula": "HfZr3Bi2As2", "space_group": "P3m1", "property": "plasma frequency and Fermi velocity", "method": {"name": "r²SCAN", "program": "The DFT code and BoltzTraP2 26.3.1", "known_error": "In our tests on 28 metals, its plasma frequencies missed the measured ones by 13% in the median and were mostly too high, most of all in the magnets Fe and FeSn, at 1.7 and 2.6 times the measured."}, "notes": ["BoltzTraP2 interpolated the bands from 2459 irreducible k-points. The sums over the Fermi surface are at 300 K, without spin–orbit coupling. The plasma frequency is Drude's, unscreened. All electrons are taken to have one mean free path λ, which isn't calculated. Correlations that make electrons heavier are left out."], "values": {"plasma_frequency_eV": 2.29, "rms_fermi_velocity_1e5_m_per_s": 4.1, "resistivity_times_mean_free_path_1e-16_ohm_m2": 42.7, "lowest_plasma_frequency_eV": 2.0, "highest_plasma_frequency_eV": 2.42, "resistivity_times_mean_free_path_along_best_axis_1e-16_ohm_m2": 37.8, "resistivity_times_mean_free_path_along_worst_axis_1e-16_ohm_m2": 57.5}, "structure": {"cell": {"a": 3.958, "c": 13.533}, "sites": [["Hf", "1a", 0, 0, 0], ["Zr", "1a", 0, 0, 0.2918], ["Zr", "1b", "1/3", "2/3", 0.4997], ["Zr", "1b", "1/3", "2/3", 0.7943], ["Bi", "1a", 0, 0, 0.6472], ["Bi", "1b", "1/3", "2/3", 0.1444], ["As", "1c", "2/3", "1/3", 0.3958], ["As", "1c", "2/3", "1/3", 0.8995]], "relaxed_in": "r²SCAN", "starting_structure": "a calculated one from the Open Quantum Materials Database"}, "ground_state": {"method": "r²SCAN", "program": "dft", "energy_above_hull_meV_per_atom": 0, "magnetic_order": "none"}, "notes_on_the_results": {"notes": ["The plasma frequency is 2.42 eV in the ab plane and 2.00 along c, with a root mean square of 2.29. On their own k-mesh, these sums have 0.27 states per eV and atom at the Fermi level.", "The resistivity times λ is 37.8 × 10⁻¹⁶ Ω m² in the ab plane and 57.5 along c, with a harmonic mean of 42.7."]}, "run_times": {"this_property": ["r²SCAN single point with band energies (8 atoms, 300 k-points, bands at 69 k-points): 31 s on 4 vCPUs (AMD EPYC).", "r²SCAN single point with band energies, 9 runs (8 atoms, 300 k-points): from 19 s (bands at 356 k-points) to 41 s (bands at 1,229 k-points) on 16 vCPUs (AMD EPYC), summing to 4.4 min.", "BoltzTraP2, band interpolation and Boltzmann transport, 5 runs (8 atoms): from 3 s (9 bands, 69 irreducible k-points) to 35 s (8 bands, 2,459 irreducible k-points) on 4 vCPUs (Intel Xeon), summing to 53 s.", "Together these used 77 vCPU-minutes."]}}